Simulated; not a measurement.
{"material": "CuGa₂ on GaSb(110)", "family": "metallic compounds on III–V and II–VI semiconductors", "design": {"semiconductor": "GaSb", "face": "(110)", "contact": "CuGa2"}, "name": "CuGa₂ on GaSb(110)", "semiconductor": "GaSb", "semiconductor_face": "(110)", "contact": "CuGa2", "contact_structure": "relaxed from COD 1524302", "contact_space_group": "P4/mmm", "spin": "none, so any magnetic order is left out", "terminating_element": null, "segregated_element": null, "method": "Periodic cells of alternating semiconductor and contact, each with two interfaces and its own orientation of the contact, which takes the strain. The learned potential PET-MAD chose each cell's endings and arrangement. Our DFT code then relaxed all but the semiconductor's middle in r²SCAN (PAW, 480 eV). A barrier joins r²SCAN's Fermi level to the bulk's HSE06 band edges through the electrostatic potential in that middle, with spin–orbit coupling in the valence edge. It and the interface energy are means of the cell's two interfaces. The interface energy is against the bulk semiconductor and the strained contact, whose strain energy is the learned potential's, at the chemical potentials given, which are in the middle of any range that is left free, and against the pure element for any added atoms. That with no reservoir has each cell at the potentials that favour it least, of those that the two crystals allow. A relaxation has settled once its forces are under 0.12 eV/Å and the next step promises under 0.03 eV, or once they are under 0.35 eV/Å and two steps have gained under 0.03 eV.", "check_against_measurements": {"summary": "This method failed its comparison with measurements on such contacts. Against 47 published barriers of cleanly laid contacts on III–V crystals, nearly all pure metals and two on an antimony-covered face, it was 0.30 eV off (root mean square), and 0.19 eV too low on average. The difference between two contacts on one crystal was 0.22 eV off, which is worse than the 0.17 eV of predicting none, though the difference between two semiconductors under one metal did beat that. These compounds, the ordered alloys and interface energies are unchecked. So these values are this method's, and aren't known to be a real contact's.", "properties": {}}, "notes": ["every interface is clean and at 0 K; the search lets the outer 3 to 4 Å of each crystal mix, which for a reactive metal can take up most or all of the contact, as that may be only 11 Å thick", "the search is short and can miss the lowest arrangement, and the barriers have no image lowering or band bending", "the k-mesh is shifted to leave out the zone's centre, so states at a band's very edge aren't sampled; a negative barrier means that the Fermi level lies in the band, and its size is rough", "VASP supplied the band edges' small steps from the k-mesh to the true extrema, and the spin–orbit shift"], "electron_barrier_eV": 0.44, "hole_barrier_eV": 0.1, "hse06_band_gap_eV": 0.54, "interface_energy_J_per_m2": 0.7, "interface_energy_with_no_reservoir_J_per_m2": 0.76, "values_are": "means over the cells", "cells_without_a_result": 0, "barrier_standard_error_eV": 0.07, "barrier_standard_error_is": "from the 0.14 eV by which such a contact's cells usually scatter", "chemical_potentials_against_the_elements_eV": {"Ga": -0.06, "Sb": -0.41, "Cu": -0.12}, "cells": [{"contact_face": "(001)", "contact_strains_percent": [3.3, -2.6], "area_angstrom2": 79.8, "formula": "Cu20Ga89Sb36", "electron_barrier_eV": 0.47, "hole_barrier_eV": 0.06, "interface_energy_J_per_m2": 0.74, "rough_electron_barriers_at_the_semiconductors_upper_and_lower_faces_from_the_field_in_its_middle_eV": [0.54, 0.4], "k_mesh": [4, 2, 1], "largest_force_eV_per_angstrom": 0.047, "relaxation_settled": true, "thickest_mixed_layer_angstrom": 0.0, "contact_atoms": 73, "contact_atoms_over_3.6_angstrom_from_the_semiconductors": 60, "structure_from_the_learned_potential": {"lattice_angstrom": [[0.0, 6.132, 0.0], [-13.008, 0.0, 0.0], [3.924, -2.563, 41.545]], "species": ["Ga", "Ga", "Ga", "Ga", "Ga", "Ga", "Ga", "Ga", "Ga", "Ga", "Ga", "Ga", "Ga", "Ga", "Ga", "Ga", "Ga", "Ga", "Sb", "Sb", "Ga", "Ga", "Sb", "Sb", "Ga", "Ga", "Sb", "Sb", "Ga", "Sb", "Ga", "Ga", "Sb", "Ga", "Sb", "Sb", "Sb", "Sb", "Ga", "Ga", "Ga", "Sb", "Sb", "Sb", "Ga", "Ga", "Ga", "Sb", "Sb", "Sb", "Ga", "Ga", "Ga", "Sb", "Sb", "Sb", "Ga", "Ga", "Ga", "Sb", "Sb", "Sb", "Ga", "Ga", "Ga", "Sb", "Sb", "Sb", "Ga", "Ga", "Ga", "Sb", "Ga", "Ga", "Sb", "Sb", "Ga", "Ga", "Sb", "Sb", "Ga", "Ga", "Sb", "Sb", "Ga", "Sb", "Ga", "Sb", "Ga", "Ga", "Ga", "Ga", "Ga", "Ga", "Ga", "Ga", "Ga", "Ga", "Ga", "Ga", "Ga", "Ga", "Ga", "Ga", "Ga", "Cu", "Cu", "Cu", "Cu", "Cu", "Cu", "Cu", "Cu", "Cu", "Cu", "Ga", "Ga", "Ga", "Ga", "Ga", "Ga", "Ga", "Ga", "Ga", "Ga", "Ga", "Ga", "Ga", "Ga", "Ga", "Ga", "Ga", "Ga", "Ga", "Ga", "Cu", "Cu", "Cu", "Cu", "Cu", "Cu", "Cu", "Cu", "Cu", "Cu"], "cartesian_positions_angstrom": [[-3.492, 4.557, -16.406], [-6.129, 3.295, -16.42], [-10.024, 4.587, -16.337], [-2.151, 2.073, -16.291], [-0.825, 5.847, -16.214], [-8.728, 1.97, -16.254], [-12.585, 3.327, -16.232], [-4.845, 0.749, -16.209], [-11.231, 0.924, -16.141], [-7.473, 5.711, -16.173], [-4.869, 2.377, -14.254], [-7.53, 2.873, -14.194], [-8.918, 4.88, -14.036], [-0.643, 4.754, -13.979], [-11.243, 3.507, -13.981], [-3.752, 4.752, -13.953], [-2.188, 2.721, -13.922], [-8.764, 0.08, -12.035], [-10.906, 1.65, -12.016], [-6.467, 1.495, -12.008], [-12.912, 6.018, -11.972], [-4.274, 6.028, -11.949], [-2.094, 1.385, -11.709], [-8.691, 4.646, -9.839], [-6.522, 3.084, -9.831], [-10.837, 3.063, -9.765], [-4.343, 4.58, -9.742], [-12.97, 4.609, -9.727], [-2.139, 3.096, -9.698], [-6.52, 1.553, -7.628], [-8.66, 6.11, -7.612], [-4.353, 6.142, -7.589], [-10.814, 1.533, -7.593], [-12.991, 6.15, -7.576], [-2.166, 1.528, -7.563], [0.0, 4.599, -5.42], [-8.672, 4.599, -5.42], [-4.336, 4.599, -5.42], [-10.84, 3.066, -5.42], [-6.504, 3.066, -5.42], [-2.168, 3.066, -5.42], [-10.84, 1.533, -3.252], [-6.504, 1.533, -3.252], [-2.168, 1.533, -3.252], [-8.672, 0.0, -3.252], [-4.336, 0.0, -3.252], [0.0, 0.0, -3.252], [-8.672, 4.599, -1.084], [-4.336, 4.599, -1.084], [0.0, 4.599, -1.084], [-6.504, 3.066, -1.084], [-2.168, 3.066, -1.084], [-10.84, 3.066, -1.084], [-6.504, 1.533, 1.084], [-2.168, 1.533, 1.084], [-10.84, 1.533, 1.084], [-4.336, 0.0, 1.084], [0.0, 0.0, 1.084], [-8.672, 0.0, 1.084], [-4.336, 4.599, 3.252], [0.0, 4.599, 3.252], [-8.672, 4.599, 3.252], [-2.168, 3.066, 3.252], [-10.84, 3.066, 3.252], [-6.504, 3.066, 3.252], [-2.168, 1.533, 5.42], [-10.84, 1.533, 5.42], [-6.504, 1.533, 5.42], [0.0, 0.0, 5.42], [-8.672, 0.0, 5.42], [-4.336, 0.0, 5.42], [-4.331, 4.59, 7.564], [-6.526, 3.082, 7.576], [-2.147, 3.068, 7.597], [-8.701, 4.603, 7.598], [-12.998, 4.612, 7.612], [-10.853, 3.042, 7.623], [-4.322, 0.065, 9.672], [-6.537, 1.511, 9.702], [-2.134, 1.548, 9.775], [-8.711, 6.121, 9.789], [-13.003, 6.097, 9.832], [-10.86, 1.555, 9.843], [-4.33, 4.551, 11.717], [-6.543, 3.102, 11.79], [-8.691, 4.606, 11.971], [-2.187, 2.986, 12.023], [-0.035, 4.571, 12.046], [-10.846, 2.978, 12.138], [-4.74, 5.963, 13.849], [-6.167, 1.914, 13.858], [-3.113, 1.829, 13.979], [-7.519, 5.813, 14.055], [-10.925, 1.635, 14.265], [-0.132, 6.082, 14.305], [-8.782, 0.83, 16.021], [-3.447, 3.25, 16.082], [-11.2, 5.628, 16.143], [-2.089, 0.713, 16.104], [-7.399, 4.346, 16.114], [-10.043, 3.239, 16.175], [-0.783, 4.438, 16.216], [-12.609, 2.093, 16.24], [-4.78, 5.623, 16.27], [-6.045, 1.967, 16.301], [-0.129, 0.208, 17.9], [-11.88, 3.887, 17.983], [-10.653, 1.36, 17.915], [-2.764, 5.058, 17.796], [-1.532, 2.588, 17.859], [-6.801, 0.087, 17.842], [-5.43, 3.81, 17.864], [-4.053, 1.382, 17.848], [-9.305, 5.088, 17.852], [-8.094, 2.561, 17.807], [-12.586, 2.032, 19.536], [-11.235, 5.701, 19.56], [-9.955, 3.216, 19.49], [-2.151, 0.755, 19.48], [-0.859, 4.476, 19.462], [-6.09, 1.949, 19.422], [-4.759, 5.667, 19.424], [-3.454, 3.227, 19.436], [-8.671, 0.761, 19.498], [-7.39, 4.4, 19.477], [-12.557, 1.981, 22.029], [-11.229, 5.69, 22.032], [-9.931, 3.238, 21.996], [-2.152, 0.706, 21.977], [-0.851, 4.408, 21.965], [-6.067, 1.989, 21.915], [-4.733, 5.647, 21.908], [-3.46, 3.142, 21.922], [-8.634, 0.776, 21.989], [-7.347, 4.454, 21.988], [-0.215, 0.087, 23.613], [-11.892, 3.857, 23.618], [-10.563, 1.415, 23.632], [-2.848, 4.958, 23.551], [-1.58, 2.599, 23.576], [-6.646, 0.163, 23.555], [-5.37, 3.818, 23.492], [-4.158, 1.32, 23.565], [-9.255, 5.077, 23.642], [-7.994, 2.628, 23.617]]}, "structure_relaxed_in_r2scan": {"lattice_angstrom": [[0.0, 6.132, 0.0], [-13.008, 0.0, 0.0], [3.909, -2.574, 41.544]], "species": ["Ga", "Ga", "Ga", "Ga", "Ga", "Ga", "Ga", "Ga", "Ga", "Ga", "Ga", "Ga", "Ga", "Ga", "Ga", "Ga", "Ga", "Ga", "Sb", "Sb", "Ga", "Ga", "Sb", "Sb", "Ga", "Ga", "Sb", "Sb", "Ga", "Sb", "Ga", "Ga", "Sb", "Ga", "Sb", "Sb", "Sb", "Sb", "Ga", "Ga", "Ga", "Sb", "Sb", "Sb", "Ga", "Ga", "Ga", "Sb", "Sb", "Sb", "Ga", "Ga", "Ga", "Sb", "Sb", "Sb", "Ga", "Ga", "Ga", "Sb", "Sb", "Sb", "Ga", "Ga", "Ga", "Sb", "Sb", "Sb", "Ga", "Ga", "Ga", "Sb", "Ga", "Ga", "Sb", "Sb", "Ga", "Ga", "Sb", "Sb", "Ga", "Ga", "Sb", "Sb", "Ga", "Sb", "Ga", "Sb", "Ga", "Ga", "Ga", "Ga", "Ga", "Ga", "Ga", "Ga", "Ga", "Ga", "Ga", "Ga", "Ga", "Ga", "Ga", "Ga", "Ga", "Cu", "Cu", "Cu", "Cu", "Cu", "Cu", "Cu", "Cu", "Cu", "Cu", "Ga", "Ga", "Ga", "Ga", "Ga", "Ga", "Ga", "Ga", "Ga", "Ga", "Ga", "Ga", "Ga", "Ga", "Ga", "Ga", "Ga", "Ga", "Ga", "Ga", "Cu", "Cu", "Cu", "Cu", "Cu", "Cu", "Cu", "Cu", "Cu", "Cu"], "cartesian_positions_angstrom": [[-3.514, 4.568, -16.444], [-6.126, 3.291, -16.406], [-10.012, 4.623, -16.357], [-2.14, 2.07, -16.312], [-0.804, 5.896, -16.228], [-8.72, 1.952, -16.248], [-12.558, 3.347, -16.207], [-4.853, 0.737, -16.251], [-11.222, 0.932, -16.094], [-7.468, 5.717, -16.165], [-4.826, 2.343, -14.286], [-7.535, 2.886, -14.174], [-8.924, 4.927, -14.054], [-0.681, 4.77, -14.01], [-11.214, 3.581, -13.912], [-3.746, 4.771, -13.989], [-2.182, 2.705, -13.92], [-8.789, 0.09, -12.019], [-10.941, 1.661, -11.989], [-6.48, 1.514, -12.011], [-12.893, 5.973, -11.958], [-4.297, 6.011, -11.958], [-2.09, 1.344, -11.724], [-8.701, 4.642, -9.831], [-6.534, 3.078, -9.816], [-10.847, 3.056, -9.732], [-4.346, 4.564, -9.748], [-12.979, 4.594, -9.704], [-2.14, 3.069, -9.706], [-6.521, 1.544, -7.624], [-8.659, 6.104, -7.606], [-4.355, 6.132, -7.594], [-10.813, 1.52, -7.578], [-12.999, 6.154, -7.567], [-2.175, 1.523, -7.562], [0.0, 4.599, -5.42], [-8.672, 4.599, -5.42], [-4.336, 4.599, -5.42], [-10.84, 3.066, -5.42], [-6.504, 3.066, -5.42], [-2.168, 3.066, -5.42], [-10.84, 1.533, -3.252], [-6.504, 1.533, -3.252], [-2.168, 1.533, -3.252], [-8.672, 0.0, -3.252], [-4.336, 0.0, -3.252], [0.0, 0.0, -3.252], [-8.672, 4.599, -1.084], [-4.336, 4.599, -1.084], [0.0, 4.599, -1.084], [-6.504, 3.066, -1.084], [-2.168, 3.066, -1.084], [-10.84, 3.066, -1.084], [-6.504, 1.533, 1.084], [-2.168, 1.533, 1.084], [-10.84, 1.533, 1.084], [-4.336, 0.0, 1.084], [0.0, 0.0, 1.084], [-8.672, 0.0, 1.084], [-4.336, 4.599, 3.252], [0.0, 4.599, 3.252], [-8.672, 4.599, 3.252], [-2.168, 3.066, 3.252], [-10.84, 3.066, 3.252], [-6.504, 3.066, 3.252], [-2.168, 1.533, 5.42], [-10.84, 1.533, 5.42], [-6.504, 1.533, 5.42], [0.0, 0.0, 5.42], [-8.672, 0.0, 5.42], [-4.336, 0.0, 5.42], [-4.331, 4.591, 7.567], [-6.525, 3.081, 7.574], [-2.148, 3.07, 7.592], [-8.7, 4.604, 7.596], [-13.0, 4.613, 7.603], [-10.855, 3.055, 7.604], [-4.32, 0.065, 9.674], [-6.536, 1.514, 9.703], [-2.135, 1.556, 9.775], [-8.716, 6.133, 9.772], [-13.0, 6.113, 9.806], [-10.859, 1.57, 9.818], [-4.331, 4.553, 11.727], [-6.557, 3.103, 11.795], [-8.701, 4.634, 11.971], [-2.176, 2.994, 12.026], [-0.026, 4.599, 12.026], [-10.843, 2.979, 12.114], [-4.733, 5.968, 13.86], [-6.164, 1.93, 13.874], [-3.154, 1.872, 13.991], [-7.505, 5.807, 14.065], [-10.871, 1.657, 14.266], [-0.09, 6.039, 14.324], [-8.762, 0.807, 16.044], [-3.485, 3.271, 16.096], [-11.194, 5.62, 16.146], [-2.087, 0.716, 16.104], [-7.369, 4.318, 16.132], [-10.018, 3.254, 16.142], [-0.793, 4.415, 16.198], [-12.61, 2.082, 16.226], [-4.776, 5.623, 16.311], [-6.049, 1.967, 16.339], [-0.106, 0.17, 17.888], [-11.87, 3.88, 17.978], [-10.656, 1.372, 17.898], [-2.736, 5.054, 17.809], [-1.513, 2.586, 17.859], [-6.831, 0.071, 17.85], [-5.42, 3.808, 17.904], [-4.01, 1.396, 17.839], [-9.316, 5.068, 17.869], [-8.12, 2.553, 17.827], [-12.58, 2.006, 19.524], [-11.219, 5.708, 19.559], [-9.975, 3.209, 19.496], [-2.119, 0.741, 19.463], [-0.834, 4.453, 19.466], [-6.101, 1.932, 19.404], [-4.736, 5.681, 19.4], [-3.432, 3.232, 19.434], [-8.683, 0.756, 19.506], [-7.394, 4.386, 19.469], [-12.575, 1.957, 22.032], [-11.234, 5.714, 22.045], [-9.941, 3.24, 22.018], [-2.175, 0.695, 21.97], [-0.877, 4.405, 21.976], [-6.072, 1.981, 21.921], [-4.735, 5.664, 21.897], [-3.474, 3.139, 21.91], [-8.651, 0.804, 22.003], [-7.349, 4.463, 21.978], [-0.232, 0.067, 23.618], [-11.902, 3.855, 23.582], [-10.569, 1.422, 23.651], [-2.873, 4.946, 23.548], [-1.62, 2.582, 23.555], [-6.645, 0.15, 23.567], [-5.369, 3.825, 23.464], [-4.163, 1.318, 23.569], [-9.229, 5.098, 23.635], [-7.983, 2.646, 23.628]]}}, {"contact_face": "(101)", "contact_strains_percent": [2.7, -4.2], "area_angstrom2": 53.2, "formula": "Cu12Ga56Sb26", "electron_barrier_eV": 0.41, "hole_barrier_eV": 0.12, "interface_energy_J_per_m2": 0.74, "k_mesh": [4, 4, 1], "largest_force_eV_per_angstrom": 0.046, "relaxation_settled": true, "thickest_mixed_layer_angstrom": 0.0, "contact_atoms": 42, "contact_atoms_over_3.6_angstrom_from_the_semiconductors": 31, "structure_from_the_learned_potential": {"lattice_angstrom": [[0.0, 6.132, 0.0], [-8.672, 0.0, 0.0], [0.626, 1.91, 41.134]], "species": ["Ga", "Ga", "Ga", "Cu", "Cu", "Cu", "Ga", "Ga", "Ga", "Ga", "Ga", "Ga", "Sb", "Sb", "Ga", "Ga", "Sb", "Ga", "Ga", "Sb", "Sb", "Sb", "Ga", "Ga", "Ga", "Ga", "Sb", "Sb", "Sb", "Sb", "Ga", "Ga", "Sb", "Sb", "Ga", "Ga", "Sb", "Sb", "Ga", "Ga", "Sb", "Sb", "Ga", "Ga", "Sb", "Sb", "Ga", "Ga", "Sb", "Sb", "Ga", "Ga", "Sb", "Ga", "Sb", "Ga", "Ga", "Sb", "Ga", "Sb", "Sb", "Ga", "Sb", "Ga", "Ga", "Ga", "Ga", "Ga", "Ga", "Ga", "Cu", "Cu", "Ga", "Ga", "Cu", "Ga", "Ga", "Ga", "Ga", "Cu", "Cu", "Cu", "Ga", "Ga", "Ga", "Ga", "Ga", "Ga", "Cu", "Cu", "Cu", "Ga", "Ga", "Ga"], "cartesian_positions_angstrom": [[-2.155, 2.557, -18.471], [-7.85, 2.598, -18.21], [-5.01, 2.577, -18.233], [-0.685, 0.578, -17.792], [-3.537, 0.551, -17.732], [-6.441, 0.529, -17.682], [-2.097, 4.722, -17.194], [-4.992, 4.74, -17.025], [-7.92, 4.767, -17.019], [-2.1, 1.664, -15.988], [-4.902, 1.123, -15.636], [-8.02, 1.129, -15.667], [-4.503, 4.643, -14.217], [-8.496, 4.673, -14.213], [-6.51, 2.734, -14.153], [-2.159, 3.291, -14.154], [-2.165, 1.582, -12.021], [-4.344, 6.146, -11.958], [-8.657, 6.154, -11.949], [-6.499, 1.528, -11.813], [-0.027, 4.599, -9.782], [-4.305, 4.601, -9.78], [-2.168, 3.024, -9.778], [-6.501, 3.116, -9.706], [-4.329, 6.129, -7.598], [-0.004, 6.129, -7.598], [-2.166, 1.532, -7.587], [-6.503, 1.532, -7.58], [-4.336, 4.599, -5.42], [0.0, 4.599, -5.42], [-2.168, 3.066, -5.42], [-6.504, 3.066, -5.42], [-2.168, 1.533, -3.252], [-6.504, 1.533, -3.252], [0.0, 0.0, -3.252], [-4.336, 0.0, -3.252], [0.0, 4.599, -1.084], [-4.336, 4.599, -1.084], [-6.504, 3.066, -1.084], [-2.168, 3.066, -1.084], [-6.504, 1.533, 1.084], [-2.168, 1.533, 1.084], [-4.336, 0.0, 1.084], [0.0, 0.0, 1.084], [-4.336, 4.599, 3.252], [0.0, 4.599, 3.252], [-2.168, 3.066, 3.252], [-6.504, 3.066, 3.252], [-2.168, 1.533, 5.42], [-6.504, 1.533, 5.42], [0.0, 0.0, 5.42], [-4.336, 0.0, 5.42], [-4.332, 4.603, 7.588], [-6.496, 3.065, 7.6], [0.001, 4.593, 7.596], [-2.172, 3.064, 7.591], [0.008, 0.03, 9.739], [-6.489, 1.525, 9.778], [-4.329, 6.114, 9.773], [-2.164, 1.541, 9.767], [0.022, 4.643, 11.917], [-6.596, 2.966, 12.007], [-4.373, 4.483, 11.88], [-2.12, 3.057, 11.957], [-4.069, 5.892, 14.085], [-2.232, 1.57, 13.905], [-7.076, 1.897, 14.22], [-8.047, 5.573, 14.366], [-4.516, 2.113, 15.224], [-1.801, 5.443, 15.445], [-0.433, 1.368, 15.591], [-5.916, 0.205, 15.74], [-6.195, 3.983, 15.542], [0.11, 3.649, 16.286], [-4.018, 4.664, 16.281], [-2.36, 2.858, 16.404], [-1.483, 0.66, 17.782], [-4.327, 0.716, 17.662], [-7.497, 0.768, 17.584], [-2.82, 4.83, 18.41], [-5.978, 4.928, 18.005], [-0.03, 4.81, 18.468], [-1.44, 2.825, 19.034], [-4.48, 2.978, 18.738], [-7.175, 2.859, 18.863], [-1.461, 5.667, 20.347], [-4.495, 5.702, 20.15], [-7.188, 5.669, 20.194], [-3.122, 3.708, 20.792], [-5.813, 3.671, 20.958], [0.132, 3.678, 20.895], [-1.526, 1.747, 21.39], [-4.374, 1.654, 21.437], [-7.218, 1.635, 21.441]]}, "structure_relaxed_in_r2scan": {"lattice_angstrom": [[0.0, 6.132, 0.0], [-8.672, 0.0, 0.0], [0.591, 1.768, 41.283]], "species": ["Ga", "Ga", "Ga", "Cu", "Cu", "Cu", "Ga", "Ga", "Ga", "Ga", "Ga", "Ga", "Sb", "Sb", "Ga", "Ga", "Sb", "Ga", "Ga", "Sb", "Sb", "Sb", "Ga", "Ga", "Ga", "Ga", "Sb", "Sb", "Sb", "Sb", "Ga", "Ga", "Sb", "Sb", "Ga", "Ga", "Sb", "Sb", "Ga", "Ga", "Sb", "Sb", "Ga", "Ga", "Sb", "Sb", "Ga", "Ga", "Sb", "Sb", "Ga", "Ga", "Sb", "Ga", "Sb", "Ga", "Ga", "Sb", "Ga", "Sb", "Sb", "Ga", "Sb", "Ga", "Ga", "Ga", "Ga", "Ga", "Ga", "Ga", "Cu", "Cu", "Ga", "Ga", "Cu", "Ga", "Ga", "Ga", "Ga", "Cu", "Cu", "Cu", "Ga", "Ga", "Ga", "Ga", "Ga", "Ga", "Cu", "Cu", "Cu", "Ga", "Ga", "Ga"], "cartesian_positions_angstrom": [[-2.156, 2.634, -18.488], [-7.79, 2.635, -18.147], [-5.003, 2.631, -18.238], [-0.665, 0.652, -17.879], [-3.569, 0.626, -17.808], [-6.41, 0.512, -17.688], [-2.1, 4.837, -17.228], [-4.878, 4.78, -17.01], [-7.989, 4.831, -17.022], [-2.099, 1.526, -15.998], [-4.899, 1.112, -15.606], [-8.001, 1.153, -15.686], [-4.519, 4.575, -14.194], [-8.51, 4.659, -14.189], [-6.556, 2.725, -14.117], [-2.162, 3.219, -14.169], [-2.167, 1.569, -12.014], [-4.345, 6.127, -11.958], [-8.678, 6.124, -11.923], [-6.513, 1.493, -11.803], [-0.039, 4.579, -9.762], [-4.308, 4.588, -9.777], [-2.178, 3.01, -9.772], [-6.506, 3.11, -9.712], [-4.333, 6.123, -7.598], [-0.006, 6.125, -7.595], [-2.171, 1.52, -7.584], [-6.504, 1.527, -7.583], [-4.336, 4.599, -5.42], [0.0, 4.599, -5.42], [-2.168, 3.066, -5.42], [-6.504, 3.066, -5.42], [-2.168, 1.533, -3.252], [-6.504, 1.533, -3.252], [0.0, 0.0, -3.252], [-4.336, 0.0, -3.252], [0.0, 4.599, -1.084], [-4.336, 4.599, -1.084], [-6.504, 3.066, -1.084], [-2.168, 3.066, -1.084], [-6.504, 1.533, 1.084], [-2.168, 1.533, 1.084], [-4.336, 0.0, 1.084], [0.0, 0.0, 1.084], [-4.336, 4.599, 3.252], [0.0, 4.599, 3.252], [-2.168, 3.066, 3.252], [-6.504, 3.066, 3.252], [-2.168, 1.533, 5.42], [-6.504, 1.533, 5.42], [0.0, 0.0, 5.42], [-4.336, 0.0, 5.42], [-4.33, 4.61, 7.586], [-6.495, 3.08, 7.584], [-0.002, 4.599, 7.589], [-2.172, 3.072, 7.58], [0.008, 0.054, 9.719], [-6.484, 1.536, 9.738], [-4.321, 6.136, 9.76], [-2.167, 1.565, 9.753], [0.003, 4.664, 11.891], [-6.595, 2.994, 11.953], [-4.372, 4.541, 11.888], [-2.139, 3.055, 11.967], [-4.083, 5.932, 14.128], [-2.22, 1.642, 13.964], [-7.053, 1.944, 14.185], [-8.026, 5.636, 14.301], [-4.478, 2.167, 15.316], [-1.775, 5.427, 15.41], [-0.367, 1.393, 15.601], [-5.921, 0.286, 15.774], [-6.136, 4.095, 15.262], [0.236, 3.717, 16.241], [-4.04, 4.596, 16.328], [-2.234, 2.916, 16.433], [-1.451, 0.638, 17.74], [-4.361, 0.655, 17.735], [-7.506, 0.779, 17.657], [-2.761, 4.808, 18.44], [-6.172, 4.827, 17.816], [-0.077, 4.763, 18.498], [-1.452, 2.77, 19.127], [-4.533, 3.008, 18.677], [-7.195, 2.827, 19.036], [-1.45, 5.59, 20.436], [-4.48, 5.65, 20.156], [-7.169, 5.63, 20.159], [-3.194, 3.647, 20.844], [-5.829, 3.644, 21.105], [0.164, 3.659, 21.04], [-1.57, 1.681, 21.483], [-4.43, 1.576, 21.521], [-7.222, 1.552, 21.54]]}}, {"contact_face": "(100)", "contact_strains_percent": [3.0, -4.2], "area_angstrom2": 79.8, "formula": "Cu20Ga89Sb39", "electron_barrier_eV": 0.38, "hole_barrier_eV": 0.16, "interface_energy_J_per_m2": 0.8, "k_mesh": [4, 2, 1], "largest_force_eV_per_angstrom": 0.046, "relaxation_settled": true, "thickest_mixed_layer_angstrom": 0.0, "contact_atoms": 70, "contact_atoms_over_3.6_angstrom_from_the_semiconductors": 52, "structure_from_the_learned_potential": {"lattice_angstrom": [[0.0, 6.132, 0.0], [-13.008, 0.0, 0.0], [-2.528, -1.404, 42.43]], "species": ["Ga", "Ga", "Ga", "Ga", "Ga", "Ga", "Ga", "Ga", "Ga", "Ga", "Cu", "Cu", "Cu", "Cu", "Cu", "Ga", "Ga", "Ga", "Ga", "Ga", "Ga", "Ga", "Ga", "Ga", "Ga", "Ga", "Sb", "Ga", "Sb", "Ga", "Sb", "Sb", "Ga", "Ga", "Sb", "Sb", "Ga", "Ga", "Sb", "Sb", "Ga", "Ga", "Sb", "Sb", "Ga", "Ga", "Sb", "Sb", "Ga", "Sb", "Sb", "Sb", "Ga", "Ga", "Ga", "Sb", "Sb", "Sb", "Ga", "Ga", "Ga", "Sb", "Sb", "Sb", "Ga", "Ga", "Ga", "Sb", "Sb", "Sb", "Ga", "Ga", "Ga", "Sb", "Sb", "Sb", "Ga", "Ga", "Ga", "Sb", "Sb", "Sb", "Ga", "Ga", "Ga", "Sb", "Ga", "Ga", "Sb", "Sb", "Ga", "Ga", "Sb", "Ga", "Sb", "Ga", "Sb", "Sb", "Sb", "Ga", "Ga", "Ga", "Sb", "Ga", "Ga", "Ga", "Ga", "Ga", "Ga", "Ga", "Ga", "Ga", "Ga", "Cu", "Cu", "Cu", "Cu", "Cu", "Ga", "Ga", "Ga", "Ga", "Ga", "Ga", "Ga", "Ga", "Ga", "Ga", "Cu", "Cu", "Cu", "Cu", "Cu", "Ga", "Ga", "Ga", "Ga", "Ga", "Ga", "Ga", "Ga", "Ga", "Ga", "Cu", "Cu", "Cu", "Cu", "Cu"], "cartesian_positions_angstrom": [[-10.91, 5.898, -19.65], [-0.498, 4.85, -19.486], [-6.958, 4.303, -19.673], [-3.069, 3.445, -19.443], [-9.616, 2.987, -19.58], [-8.273, 0.93, -19.453], [-12.148, 1.872, -19.375], [-4.351, 5.532, -19.338], [-5.755, 2.202, -19.233], [-1.77, 0.806, -19.213], [-8.99, 4.99, -18.199], [-11.503, 3.94, -18.054], [-0.94, 2.918, -17.968], [-6.413, 0.068, -17.944], [-3.82, 1.458, -17.848], [-10.887, 6.102, -16.982], [-6.973, 4.002, -17.0], [-3.021, 3.573, -16.762], [-0.447, 5.13, -16.614], [-9.54, 2.892, -16.675], [-12.176, 2.04, -16.375], [-8.345, 0.551, -16.318], [-4.385, 5.672, -16.414], [-5.888, 1.828, -16.262], [-1.832, 1.166, -16.204], [-10.89, 3.064, -14.276], [-8.592, 4.688, -14.264], [-2.129, 2.897, -14.181], [-0.036, 4.551, -14.017], [-6.383, 3.067, -14.114], [-4.255, 4.629, -13.935], [-10.799, 1.542, -12.052], [-0.003, 0.059, -11.938], [-8.66, 6.106, -11.967], [-6.516, 1.54, -11.931], [-2.182, 1.553, -11.89], [-4.335, 0.047, -11.805], [-10.831, 3.044, -9.83], [-12.975, 4.623, -9.776], [-8.674, 4.594, -9.781], [-2.14, 3.1, -9.741], [-6.513, 3.057, -9.749], [-4.34, 4.587, -9.701], [-10.835, 1.55, -7.617], [-8.683, 6.126, -7.597], [-12.989, 6.132, -7.589], [-2.151, 1.538, -7.588], [-6.513, 1.528, -7.582], [-4.331, 6.151, -7.564], [0.0, 4.599, -5.42], [-8.672, 4.599, -5.42], [-4.336, 4.599, -5.42], [-10.84, 3.066, -5.42], [-6.504, 3.066, -5.42], [-2.168, 3.066, -5.42], [-10.84, 1.533, -3.252], [-6.504, 1.533, -3.252], [-2.168, 1.533, -3.252], [-8.672, 0.0, -3.252], [-4.336, 0.0, -3.252], [0.0, 0.0, -3.252], [-8.672, 4.599, -1.084], [-4.336, 4.599, -1.084], [0.0, 4.599, -1.084], [-6.504, 3.066, -1.084], [-2.168, 3.066, -1.084], [-10.84, 3.066, -1.084], [-6.504, 1.533, 1.084], [-2.168, 1.533, 1.084], [-10.84, 1.533, 1.084], [-4.336, 0.0, 1.084], [0.0, 0.0, 1.084], [-8.672, 0.0, 1.084], [-4.336, 4.599, 3.252], [0.0, 4.599, 3.252], [-8.672, 4.599, 3.252], [-2.168, 3.066, 3.252], [-10.84, 3.066, 3.252], [-6.504, 3.066, 3.252], [-2.168, 1.533, 5.42], [-10.84, 1.533, 5.42], [-6.504, 1.533, 5.42], [0.0, 0.0, 5.42], [-8.672, 0.0, 5.42], [-4.336, 0.0, 5.42], [-4.354, 4.572, 7.546], [-2.15, 3.09, 7.575], [-6.535, 3.053, 7.589], [-12.982, 4.605, 7.597], [-8.684, 4.6, 7.612], [-10.83, 3.032, 7.634], [-4.359, 0.05, 9.628], [-2.182, 1.526, 9.714], [0.002, 0.035, 9.754], [-6.543, 1.542, 9.779], [-8.676, 6.072, 9.83], [-10.807, 1.527, 9.861], [-4.259, 4.574, 11.708], [-0.038, 4.552, 11.851], [-6.43, 3.076, 11.978], [-2.122, 2.902, 11.984], [-10.917, 3.033, 12.085], [-8.624, 4.657, 12.136], [-6.104, 1.542, 13.925], [-4.126, 5.933, 14.009], [-1.766, 1.207, 14.002], [-12.174, 1.991, 14.204], [-8.392, 0.402, 14.205], [-9.514, 2.777, 14.445], [-0.38, 5.109, 14.48], [-2.785, 3.728, 14.597], [-10.914, 6.079, 14.949], [-5.441, 3.715, 15.076], [-3.773, 1.569, 15.71], [-6.344, 5.966, 15.709], [-0.914, 2.8, 15.889], [-11.476, 3.846, 15.911], [-8.996, 4.843, 15.968], [-1.746, 0.673, 17.025], [-4.265, 5.525, 17.16], [-12.068, 1.737, 17.173], [-8.218, 0.766, 17.23], [-6.979, 4.116, 17.302], [-5.758, 1.964, 17.212], [-9.521, 2.862, 17.351], [-3.015, 3.41, 17.348], [-0.43, 4.735, 17.382], [-10.836, 5.752, 17.573], [-8.785, 4.966, 18.779], [-6.238, 6.147, 18.684], [-11.526, 3.664, 18.765], [-1.046, 2.543, 18.644], [-3.716, 1.338, 18.617], [-9.471, 2.918, 20.1], [-6.797, 4.16, 20.163], [-12.184, 1.607, 20.055], [-1.775, 0.496, 20.023], [-4.296, 5.457, 20.173], [-8.14, 0.865, 20.191], [-5.611, 2.019, 20.177], [-10.77, 5.733, 20.211], [-0.477, 4.537, 20.13], [-3.075, 3.318, 20.101], [-8.756, 4.988, 21.559], [-6.284, 6.151, 21.697], [-11.495, 3.65, 21.469], [-1.144, 2.442, 21.522], [-3.603, 1.314, 21.633]]}, "structure_relaxed_in_r2scan": {"lattice_angstrom": [[0.0, 6.132, 0.0], [-13.008, 0.0, 0.0], [-2.519, -1.41, 42.437]], "species": ["Ga", "Ga", "Ga", "Ga", "Ga", "Ga", "Ga", "Ga", "Ga", "Ga", "Cu", "Cu", "Cu", "Cu", "Cu", "Ga", "Ga", "Ga", "Ga", "Ga", "Ga", "Ga", "Ga", "Ga", "Ga", "Ga", "Sb", "Ga", "Sb", "Ga", "Sb", "Sb", "Ga", "Ga", "Sb", "Sb", "Ga", "Ga", "Sb", "Sb", "Ga", "Ga", "Sb", "Sb", "Ga", "Ga", "Sb", "Sb", "Ga", "Sb", "Sb", "Sb", "Ga", "Ga", "Ga", "Sb", "Sb", "Sb", "Ga", "Ga", "Ga", "Sb", "Sb", "Sb", "Ga", "Ga", "Ga", "Sb", "Sb", "Sb", "Ga", "Ga", "Ga", "Sb", "Sb", "Sb", "Ga", "Ga", "Ga", "Sb", "Sb", "Sb", "Ga", "Ga", "Ga", "Sb", "Ga", "Ga", "Sb", "Sb", "Ga", "Ga", "Sb", "Ga", "Sb", "Ga", "Sb", "Sb", "Sb", "Ga", "Ga", "Ga", "Sb", "Ga", "Ga", "Ga", "Ga", "Ga", "Ga", "Ga", "Ga", "Ga", "Ga", "Cu", "Cu", "Cu", "Cu", "Cu", "Ga", "Ga", "Ga", "Ga", "Ga", "Ga", "Ga", "Ga", "Ga", "Ga", "Cu", "Cu", "Cu", "Cu", "Cu", "Ga", "Ga", "Ga", "Ga", "Ga", "Ga", "Ga", "Ga", "Ga", "Ga", "Cu", "Cu", "Cu", "Cu", "Cu"], "cartesian_positions_angstrom": [[-10.898, 5.894, -19.654], [-0.473, 4.855, -19.487], [-6.987, 4.288, -19.656], [-3.088, 3.454, -19.43], [-9.622, 3.005, -19.59], [-8.297, 0.93, -19.471], [-12.176, 1.868, -19.402], [-4.347, 5.562, -19.314], [-5.737, 2.209, -19.217], [-1.793, 0.81, -19.205], [-9.026, 4.999, -18.182], [-11.504, 3.919, -18.069], [-0.932, 2.936, -17.978], [-6.428, 0.063, -17.972], [-3.819, 1.476, -17.814], [-10.899, 6.079, -16.951], [-7.031, 4.03, -16.954], [-3.0, 3.596, -16.764], [-0.502, 5.131, -16.596], [-9.535, 2.84, -16.723], [-12.201, 2.019, -16.403], [-8.334, 0.536, -16.302], [-4.388, 5.675, -16.404], [-5.888, 1.836, -16.278], [-1.812, 1.194, -16.204], [-10.868, 3.058, -14.313], [-8.557, 4.686, -14.256], [-2.154, 2.903, -14.18], [-0.031, 4.529, -14.018], [-6.372, 3.016, -14.097], [-4.274, 4.648, -13.918], [-10.775, 1.535, -12.074], [-0.0, 0.071, -11.952], [-8.634, 6.092, -11.952], [-6.505, 1.539, -11.89], [-2.191, 1.552, -11.89], [-4.341, 0.042, -11.778], [-10.826, 3.04, -9.845], [-12.968, 4.624, -9.796], [-8.675, 4.594, -9.766], [-2.133, 3.101, -9.744], [-6.514, 3.069, -9.726], [-4.331, 4.581, -9.688], [-10.837, 1.551, -7.621], [-8.685, 6.13, -7.593], [-12.985, 6.125, -7.596], [-2.144, 1.536, -7.592], [-6.51, 1.524, -7.575], [-4.325, 6.151, -7.563], [0.0, 4.599, -5.42], [-8.672, 4.599, -5.42], [-4.336, 4.599, -5.42], [-10.84, 3.066, -5.42], [-6.504, 3.066, -5.42], [-2.168, 3.066, -5.42], [-10.84, 1.533, -3.252], [-6.504, 1.533, -3.252], [-2.168, 1.533, -3.252], [-8.672, 0.0, -3.252], [-4.336, 0.0, -3.252], [0.0, 0.0, -3.252], [-8.672, 4.599, -1.084], [-4.336, 4.599, -1.084], [0.0, 4.599, -1.084], [-6.504, 3.066, -1.084], [-2.168, 3.066, -1.084], [-10.84, 3.066, -1.084], [-6.504, 1.533, 1.084], [-2.168, 1.533, 1.084], [-10.84, 1.533, 1.084], [-4.336, 0.0, 1.084], [0.0, 0.0, 1.084], [-8.672, 0.0, 1.084], [-4.336, 4.599, 3.252], [0.0, 4.599, 3.252], [-8.672, 4.599, 3.252], [-2.168, 3.066, 3.252], [-10.84, 3.066, 3.252], [-6.504, 3.066, 3.252], [-2.168, 1.533, 5.42], [-10.84, 1.533, 5.42], [-6.504, 1.533, 5.42], [0.0, 0.0, 5.42], [-8.672, 0.0, 5.42], [-4.336, 0.0, 5.42], [-4.351, 4.58, 7.541], [-2.146, 3.095, 7.579], [-6.534, 3.067, 7.587], [-12.977, 4.614, 7.609], [-8.685, 4.604, 7.598], [-10.83, 3.034, 7.64], [-4.38, 0.074, 9.608], [-2.188, 1.531, 9.716], [0.006, 0.052, 9.766], [-6.548, 1.572, 9.786], [-8.66, 6.08, 9.806], [-10.788, 1.533, 9.873], [-4.282, 4.618, 11.685], [-0.035, 4.54, 11.86], [-6.438, 3.095, 12.014], [-2.157, 2.927, 11.967], [-10.888, 3.051, 12.104], [-8.624, 4.713, 12.117], [-6.054, 1.544, 13.958], [-4.077, 5.969, 13.977], [-1.783, 1.246, 13.971], [-12.239, 1.968, 14.211], [-8.377, 0.407, 14.192], [-9.564, 2.684, 14.463], [-0.408, 5.174, 14.462], [-2.71, 3.764, 14.532], [-10.931, 6.073, 14.931], [-5.302, 3.731, 15.145], [-3.758, 1.58, 15.714], [-6.364, 5.954, 15.698], [-0.938, 2.78, 15.91], [-11.481, 3.797, 15.922], [-9.028, 4.802, 15.898], [-1.779, 0.633, 17.026], [-4.288, 5.547, 17.186], [-12.086, 1.708, 17.182], [-8.237, 0.717, 17.216], [-7.007, 4.1, 17.257], [-5.777, 1.926, 17.194], [-9.498, 2.852, 17.343], [-2.999, 3.437, 17.337], [-0.402, 4.708, 17.383], [-10.835, 5.725, 17.561], [-8.791, 4.938, 18.779], [-6.276, 6.123, 18.675], [-11.49, 3.637, 18.749], [-1.074, 2.519, 18.628], [-3.709, 1.367, 18.61], [-9.458, 2.9, 20.118], [-6.817, 4.163, 20.204], [-12.184, 1.587, 20.028], [-1.8, 0.477, 20.048], [-4.32, 5.448, 20.144], [-8.129, 0.845, 20.221], [-5.624, 2.018, 20.143], [-10.759, 5.722, 20.203], [-0.476, 4.517, 20.115], [-3.086, 3.311, 20.115], [-8.769, 4.97, 21.609], [-6.252, 6.158, 21.71], [-11.495, 3.634, 21.453], [-1.13, 2.436, 21.508], [-3.64, 1.322, 21.649]]}}, {"contact_face": "(100)", "contact_strains_percent": [6.7, 2.7], "area_angstrom2": 53.2, "formula": "Cu16Ga60Sb24", "electron_barrier_eV": 0.49, "hole_barrier_eV": 0.05, "interface_energy_J_per_m2": 0.54, "k_mesh": [4, 4, 1], "largest_force_eV_per_angstrom": 0.045, "relaxation_settled": true, "thickest_mixed_layer_angstrom": 0.0, "contact_atoms": 52, "contact_atoms_over_3.6_angstrom_from_the_semiconductors": 41, "structure_from_the_learned_potential": {"lattice_angstrom": [[0.0, 6.132, 0.0], [-8.672, 0.0, 0.0], [-1.51, -2.882, 42.21]], "species": ["Ga", "Ga", "Ga", "Ga", "Ga", "Ga", "Cu", "Cu", "Cu", "Cu", "Ga", "Ga", "Ga", "Ga", "Ga", "Ga", "Ga", "Ga", "Sb", "Sb", "Sb", "Sb", "Ga", "Ga", "Ga", "Ga", "Sb", "Sb", "Sb", "Sb", "Ga", "Ga", "Sb", "Sb", "Ga", "Ga", "Sb", "Sb", "Ga", "Ga", "Sb", "Sb", "Ga", "Ga", "Sb", "Sb", "Ga", "Ga", "Sb", "Sb", "Ga", "Ga", "Sb", "Ga", "Ga", "Sb", "Ga", "Ga", "Sb", "Sb", "Sb", "Sb", "Ga", "Ga", "Ga", "Ga", "Ga", "Ga", "Ga", "Ga", "Cu", "Cu", "Cu", "Ga", "Ga", "Ga", "Ga", "Ga", "Ga", "Cu", "Cu", "Cu", "Ga", "Ga", "Ga", "Ga", "Ga", "Ga", "Cu", "Cu", "Cu", "Ga", "Ga", "Ga", "Ga", "Ga", "Ga", "Cu", "Cu", "Cu"], "cartesian_positions_angstrom": [[-4.311, 2.348, -17.374], [-1.499, 2.306, -17.231], [-7.116, 2.309, -17.23], [-7.216, 5.074, -17.08], [-1.405, 5.075, -17.088], [-4.316, 4.949, -16.974], [-2.896, 0.642, -15.766], [-5.731, 0.635, -15.758], [-8.643, 0.839, -15.75], [-8.652, 3.503, -15.654], [-4.322, 2.59, -14.823], [-7.235, 5.242, -14.274], [-1.393, 5.24, -14.287], [-4.295, 5.092, -14.221], [-1.78, 2.524, -14.28], [-6.861, 2.521, -14.274], [0.002, 5.969, -12.067], [-4.327, 6.148, -11.978], [-6.556, 1.491, -11.836], [-2.102, 1.5, -11.838], [-4.33, 4.6, -9.8], [-8.666, 4.593, -9.779], [-6.508, 3.084, -9.729], [-2.152, 3.086, -9.729], [-8.668, 6.136, -7.603], [-4.332, 6.114, -7.606], [-2.17, 1.529, -7.581], [-6.493, 1.528, -7.58], [-4.336, 4.599, -5.42], [0.0, 4.599, -5.42], [-2.168, 3.066, -5.42], [-6.504, 3.066, -5.42], [-2.168, 1.533, -3.252], [-6.504, 1.533, -3.252], [0.0, 0.0, -3.252], [-4.336, 0.0, -3.252], [0.0, 4.599, -1.084], [-4.336, 4.599, -1.084], [-6.504, 3.066, -1.084], [-2.168, 3.066, -1.084], [-6.504, 1.533, 1.084], [-2.168, 1.533, 1.084], [-4.336, 0.0, 1.084], [0.0, 0.0, 1.084], [-4.336, 4.599, 3.252], [0.0, 4.599, 3.252], [-2.168, 3.066, 3.252], [-6.504, 3.066, 3.252], [-2.168, 1.533, 5.42], [-6.504, 1.533, 5.42], [0.0, 0.0, 5.42], [-4.336, 0.0, 5.42], [-0.006, 4.601, 7.583], [-6.51, 3.065, 7.594], [-2.174, 3.065, 7.594], [-4.342, 4.599, 7.601], [-0.013, 0.017, 9.742], [-4.348, 0.022, 9.759], [-6.507, 1.537, 9.773], [-2.19, 1.537, 9.773], [-0.016, 4.49, 11.821], [-4.347, 4.709, 11.981], [-6.475, 2.991, 12.01], [-2.225, 2.983, 12.014], [-0.037, 5.648, 14.205], [-5.777, 2.033, 14.217], [-2.958, 2.043, 14.22], [-0.04, 2.088, 14.362], [-2.892, 5.588, 14.322], [-5.836, 5.576, 14.317], [-7.255, 3.823, 15.608], [-1.482, 3.825, 15.617], [-4.362, 3.813, 15.642], [-5.837, 2.03, 16.915], [-2.899, 2.027, 16.921], [-0.03, 5.584, 16.916], [-0.03, 2.073, 17.057], [-2.941, 5.541, 17.028], [-5.793, 5.541, 17.02], [-7.255, 3.798, 18.321], [-1.482, 3.796, 18.322], [-4.369, 3.743, 18.324], [-5.819, 2.001, 19.657], [-0.03, 2.016, 19.706], [-2.924, 1.995, 19.663], [-5.815, 5.518, 19.677], [-0.035, 5.54, 19.649], [-2.928, 5.518, 19.69], [-7.268, 3.742, 21.035], [-1.48, 3.753, 21.011], [-4.363, 3.735, 21.032], [-5.814, 1.968, 22.406], [-0.043, 1.99, 22.394], [-2.922, 1.995, 22.39], [-5.819, 5.494, 22.282], [-0.042, 5.519, 22.331], [-2.913, 5.521, 22.337], [-7.242, 3.724, 23.723], [-1.476, 3.794, 23.693], [-4.4, 3.728, 23.725]]}, "structure_relaxed_in_r2scan": {"lattice_angstrom": [[0.0, 6.132, 0.0], [-8.672, 0.0, 0.0], [-1.538, -2.874, 42.228]], "species": ["Ga", "Ga", "Ga", "Ga", "Ga", "Ga", "Cu", "Cu", "Cu", "Cu", "Ga", "Ga", "Ga", "Ga", "Ga", "Ga", "Ga", "Ga", "Sb", "Sb", "Sb", "Sb", "Ga", "Ga", "Ga", "Ga", "Sb", "Sb", "Sb", "Sb", "Ga", "Ga", "Sb", "Sb", "Ga", "Ga", "Sb", "Sb", "Ga", "Ga", "Sb", "Sb", "Ga", "Ga", "Sb", "Sb", "Ga", "Ga", "Sb", "Sb", "Ga", "Ga", "Sb", "Ga", "Ga", "Sb", "Ga", "Ga", "Sb", "Sb", "Sb", "Sb", "Ga", "Ga", "Ga", "Ga", "Ga", "Ga", "Ga", "Ga", "Cu", "Cu", "Cu", "Ga", "Ga", "Ga", "Ga", "Ga", "Ga", "Cu", "Cu", "Cu", "Ga", "Ga", "Ga", "Ga", "Ga", "Ga", "Cu", "Cu", "Cu", "Ga", "Ga", "Ga", "Ga", "Ga", "Ga", "Cu", "Cu", "Cu"], "cartesian_positions_angstrom": [[-4.289, 2.313, -17.387], [-1.46, 2.246, -17.24], [-7.133, 2.229, -17.216], [-7.217, 5.09, -17.088], [-1.366, 5.089, -17.096], [-4.292, 4.947, -16.98], [-2.887, 0.645, -15.741], [-5.698, 0.626, -15.739], [-8.649, 0.82, -15.715], [-8.647, 3.503, -15.689], [-4.326, 2.642, -14.835], [-7.234, 5.21, -14.278], [-1.393, 5.219, -14.277], [-4.263, 5.129, -14.229], [-1.778, 2.565, -14.279], [-6.854, 2.538, -14.28], [-0.022, 5.96, -12.071], [-4.351, 6.154, -11.97], [-6.59, 1.505, -11.841], [-2.118, 1.525, -11.846], [-4.344, 4.612, -9.797], [-8.682, 4.604, -9.774], [-6.524, 3.095, -9.723], [-2.166, 3.096, -9.718], [-8.676, 6.143, -7.601], [-4.341, 6.116, -7.602], [-2.182, 1.531, -7.583], [-6.5, 1.532, -7.584], [-4.336, 4.599, -5.42], [0.0, 4.599, -5.42], [-2.168, 3.066, -5.42], [-6.504, 3.066, -5.42], [-2.168, 1.533, -3.252], [-6.504, 1.533, -3.252], [0.0, 0.0, -3.252], [-4.336, 0.0, -3.252], [0.0, 4.599, -1.084], [-4.336, 4.599, -1.084], [-6.504, 3.066, -1.084], [-2.168, 3.066, -1.084], [-6.504, 1.533, 1.084], [-2.168, 1.533, 1.084], [-4.336, 0.0, 1.084], [0.0, 0.0, 1.084], [-4.336, 4.599, 3.252], [0.0, 4.599, 3.252], [-2.168, 3.066, 3.252], [-6.504, 3.066, 3.252], [-2.168, 1.533, 5.42], [-6.504, 1.533, 5.42], [0.0, 0.0, 5.42], [-4.336, 0.0, 5.42], [0.006, 4.613, 7.582], [-6.506, 3.071, 7.589], [-2.156, 3.07, 7.592], [-4.33, 4.594, 7.591], [0.011, 0.032, 9.737], [-4.324, 0.035, 9.726], [-6.482, 1.55, 9.764], [-2.167, 1.549, 9.766], [0.016, 4.486, 11.786], [-4.314, 4.758, 11.965], [-6.426, 3.007, 11.988], [-2.211, 2.994, 11.998], [-0.064, 5.573, 14.196], [-5.771, 2.074, 14.21], [-2.964, 2.067, 14.214], [-0.054, 1.995, 14.417], [-2.876, 5.627, 14.337], [-5.8, 5.641, 14.338], [-7.262, 3.802, 15.608], [-1.483, 3.801, 15.624], [-4.354, 3.83, 15.643], [-5.833, 2.034, 16.909], [-2.907, 2.035, 16.928], [-0.033, 5.524, 16.93], [-0.038, 2.06, 17.105], [-2.958, 5.526, 17.049], [-5.795, 5.514, 17.04], [-7.243, 3.771, 18.344], [-1.509, 3.761, 18.341], [-4.371, 3.742, 18.339], [-5.808, 2.004, 19.667], [-0.026, 2.016, 19.73], [-2.942, 2.006, 19.695], [-5.825, 5.495, 19.692], [-0.049, 5.493, 19.656], [-2.918, 5.509, 19.7], [-7.267, 3.74, 21.047], [-1.492, 3.736, 21.026], [-4.363, 3.736, 21.034], [-5.803, 1.983, 22.414], [-0.032, 2.001, 22.393], [-2.94, 2.004, 22.411], [-5.822, 5.496, 22.278], [-0.06, 5.497, 22.353], [-2.899, 5.514, 22.339], [-7.228, 3.708, 23.726], [-1.488, 3.754, 23.681], [-4.413, 3.729, 23.731]]}}], "notes_on_the_results": {"notes": ["the search could add or remove atoms at the chemical potentials given, as if from a reservoir, and the interface energy includes what that gained; had the two crystals been their only source, with pure elements left over, the same cells would give 0.76 J/m², or less if those elements reacted in turn", "the calculated gap is 0.2 to 0.4 eV narrower than the measured one"]}, "run_times": ["structure search with the learned potential PET-MAD, 5 runs (94 to 204 atoms): 571 to 1,355 s each on 16 vCPUs (AMD EPYC).", "r²SCAN relaxation in our DFT code, 4 runs (94 to 148 atoms): 100 to 217 s each on 16 vCPUs (Intel Xeon).", "r²SCAN single point in our DFT code (145 atoms): 1,333 s on 16 vCPUs (Intel Xeon).", "r²SCAN single point in our DFT code, 3 runs (94 to 148 atoms): 138 to 332 s each on 16 vCPUs (AMD EPYC, Intel Xeon)."]}